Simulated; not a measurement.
{"step": "CH2C(O)CHCCH* → CH2CCHCCH* + O*", "face": "Mo(110)", "about": "Part of a network of reactions for the thermal atomic layer deposition of Mo on itself. The slab was cut from the crystal at rev-vdW-DF2's lattice (a = 3.149 Å), and is 6.7 Å thick, with its lowest 50% of atoms held. In rev-vdW-DF2's tests of this slab with Cl, CO and an adatom, a finer k-mesh than the energies' moved an energy of adsorption by up to 0.03 eV (1.5%), a wider cell (where the site was the same) by 0.02 eV (0.8%), and more held layers by 0.02 eV (0.9%), where the percentages are of those energies' mean size. ", "method": "Plane-wave PAW DFT in our DFT code. rev-vdW-DF2 made the structures and vibrations, from starts that learned potentials proposed, and r²SCAN+rVV10, optB88-vdW and RPBE are single points on those structures. optB88-vdW is close kin to rev-vdW-DF2, so their agreement shows little, and RPBE has no dispersion, so it binds large fragments too weakly. A star marks what is adsorbed. Each fragment is alone in its cell on a clean face, where a film that grows is crowded and rough. Energies are electronic, with no zero-point energy unless they say so. The slab is Mo64, with its lowest 32 atoms held, in a cell of 1.12 nm² by 22.5 Å, with a dipole correction. Its k-mesh is 2×2 shifted for structures and 3×3 for energies, which are extrapolated from a Gaussian smearing of 0.2 eV. Each energy had a search for lower electronic states. rev-vdW-DF2's also tested for a magnet, and the other methods have spin only where it found one. Wavenumbers are with the slab held still, so by the reduced mass the stretch of a bond to one of its atoms is too low, by up to about half where that atom is much the lighter. Reactants and products are each at their lowest found, and apart, from runs that aren't among those timed here. Atoms count as bonded within 1.22 times the sum of their covalent radii plus 0.1 Å, and hollows of different stacking aren't told apart.", "search": "The learned potential PET-MAD began 18 scans and 40 guesses with the bonds half made, and refined the lowest, which it also tried at 24 other places. Another learned potential climbed from 32 copies of the lowest tops. DFT tried 3 of the lowest paths, and a lower one may exist. Moves between sites and conformers are taken to be faster than the step. One calculator jumped between all these structures, which is the likely cause of any warning on its trajectory's energy.", "known_errors": ["Against 15 barriers of small molecules on Ru, Rh, Ir and NiAl, derived from measurements (three are those of functionals that match molecular beams, one of them RPBE), the mean absolute error was 0.41 eV (46% of the mean size) in rev-vdW-DF2, 0.50 (55%) in r²SCAN+rVV10, 0.35 (39%) in optB88-vdW and 0.16 (18%) in RPBE. On average rev-vdW-DF2 put the 7 from the gas 0.56 eV (77%) too low, the 5 splittings on the surface 0.29 eV (31%) too low and the 3 recombinations 0.28 eV (22%) too high. In rev-vdW-DF2, 29 differences between them of over 0.2 eV (0.87 on average) were 58% off, and 86% had the right sign. So rev-vdW-DF2 missed our pass mark (0.2 eV and 25%, with differences under 50% off and 85% right in sign). RPBE met it. Trends between faces are barely tested. No measured case had a halogen, a precursor or a large ligand, or was on Mo or a silicide.", "A random 162 steps were searched again on PET-MAD alone, about three times as hard and from another seed. In rev-vdW-DF2 its top was over 0.1 eV lower (about 14% of a typical barrier) in 24, and that much higher in 11. Only 10 of the lower ones were converged saddles that lead to the products, and those were at most 0.5 eV lower.", "As a test of the program alone, VASP made r²SCAN+rVV10 single points on the same structures for 1099 steps of smaller fragments without spin. Its barriers differed from our DFT code's by a mean 0.004 eV (0.6% of their mean size), and by at most 0.03."], "outcome": "The top is a saddle that was converged on DFT's forces, with a negative curvature along its mode. DFT relaxations from its two sides gave the structures before and after it. Those could stop at 0.05 eV/Å, so either may be a shelf and no true minimum.", "top_above_the_reactants_eV": {"rev-vdW-DF2": 0.74, "r²SCAN+rVV10": 0.8, "optB88-vdW": 0.82, "RPBE": 0.84, "range": "0.10 eV, 12% of their mean size (0.08 eV without RPBE)"}, "reaction_energy_eV": {"rev-vdW-DF2": -1.34, "r²SCAN+rVV10": -1.43, "optB88-vdW": -1.29, "RPBE": -1.28, "range": "0.15 eV, 11% of their mean size (0.14 eV without RPBE)", "signs": "agree"}, "rates": {"about": "By transition-state theory, at kT/h over the highest in free energy of the top and the two sides, with no tunnelling, diffusion or count of equivalent paths. Where two fragments meet, a constant is per site, and is to be multiplied by both coverages. The adsorbate's atoms vibrate harmonically on a rigid slab, with imaginary modes and those under 50 cm⁻¹ raised to that, which understates the entropy of what is loosely bound.", "°C": [200, 300, 400], "forward": {"rev-vdW-DF2_zero_point_change_to_the_top_eV": -0.1, "rev-vdW-DF2_prefactor_over_the_top_at_300_°C_per_s": "8.6e+12", "log10_rate_constant_per_s": {"rev-vdW-DF2": [6.0, 7.3, 8.2], "r²SCAN+rVV10": [5.4, 6.7, 7.7], "optB88-vdW": [5.2, 6.6, 7.6], "RPBE": [5.0, 6.4, 7.4], "range": [1.0, 0.9, 0.8], "range_without_RPBE": [0.8, 0.7, 0.6]}}, "backward": {"rev-vdW-DF2_zero_point_change_to_the_top_eV": 0.02, "rev-vdW-DF2_prefactor_over_the_top_at_300_°C_per_s": "6.4e+12", "log10_rate_constant_per_s": {"rev-vdW-DF2": [-9.6, -5.7, -2.9], "r²SCAN+rVV10": [-11.2, -7.0, -4.1], "optB88-vdW": [-9.8, -5.8, -3.1], "RPBE": [-10.0, -6.0, -3.2], "range": [1.6, 1.3, 1.2], "range_without_RPBE": [1.6, 1.3, 1.2]}}}, "in_rev-vdW-DF2": {"apart": {"CH2C(O)CHCCH*": "C to 3 Mo (×2); C to 1 Mo (×3); O to 2 Mo", "CH2CCHCCH*": "C to 3 Mo (×3); C to 1 Mo; C to 2 Mo; H to 1 Mo", "O*": "O to 3 Mo"}, "along_the_path": {"before": {"eV_against_the_top_on_the_structures_mesh": -0.58, "parting_C6–O10_Å": 1.37, "bonded": "C to 3 Mo (×2); C to 1 Mo (×2); C to 2 Mo; O to 2 Mo"}, "top": {"eV_against_the_top_on_the_structures_mesh": 0.0, "parting_C6–O10_Å": 1.74, "bonded": "C to 3 Mo (×2); C to 1 Mo; C to 2 Mo (×2); H to 1 Mo; O to 3 Mo"}, "after": {"eV_against_the_top_on_the_structures_mesh": -1.65, "parting_C6–O10_Å": 2.76, "bonded": "C to 3 Mo (×3); C to 1 Mo; C to 2 Mo; H to 1 Mo; O to 3 Mo"}}, "at_the_top": {"bonds_to_the_slab_Å": {"C1–Mo(s)": [2.15, 2.33, 2.33], "C3–Mo(s)": [2.15, 2.24, 2.26], "C4–Mo(s)": [2.26], "C6–Mo(s)": [2.2, 2.48], "C7–Mo(s)": [2.28, 2.49], "H8–Mo(s)": [2.17], "O10–Mo(s)": [2.09, 2.11, 2.48]}, "own_bonds_Å": {"C1–C3": 1.42, "C3–C4": 1.45, "C4–C6": 1.41, "C6–C7": 1.44, "C6–O10": 1.74}, "bader_charge_e": -2.4, "bader_charges_e": {"C1": -0.55, "C3": -0.58, "C4": -0.1, "C6": -0.1, "C7": -0.31, "O10": -0.95}, "work_function_eV": {"clean": 4.84, "with_it": 4.34}, "d_band_centre_of_the_bonded_atoms_when_clean_eV": -0.21, "largest_move_of_a_slab_atom_Å": 0.21, "wavenumbers_cm-1": "538i 157 244 262 304 339 364 402 420 442 469 483 531 571 612 705 771 859 916 950 993 1036 1160 1334 1346 1409 2621 2949 3020 3056", "structure_Å": "C1 0.00 0.00 1.62; H2 -0.33 0.28 2.63; C3 1.20 -0.73 1.49; C4 2.40 -1.03 2.25; H5 2.44 -1.66 3.14; C6 3.49 -0.23 1.84; C7 4.93 -0.27 2.00; H8 5.30 -1.33 2.16; H9 5.43 0.38 2.71; O10 2.99 1.40 1.53; Mo(s) -1.21 0.89 0.08; Mo(s) -0.25 -1.71 0.05; Mo(s) 1.47 1.01 0.12; Mo(s) 2.53 -1.69 0.10; Mo(s) 4.32 0.75 0.05; Mo(s) 5.36 -1.76 0.04; Mo(s) 3.33 3.37 0.05"}}, "run_times": ["a search for a fragment's poses with the learned potential PET-MAD (74 atoms): 449 s on 16 vCPUs (AMD EPYC).", "a search for a step's saddles with the learned potential PET-MAD (74 atoms): 381 s on 16 vCPUs (Intel Xeon).", "rev-vdW-DF2 search for a saddle and its ends in our DFT code, with the learned potential PET-MAD choosing the steps (74 atoms): 844 s on 16 vCPUs (Intel Xeon).", "rev-vdW-DF2 relaxation of a slab in our DFT code (64 atoms): 29 s on 16 vCPUs (AMD EPYC).", "rev-vdW-DF2 single point on a slab in our DFT code, with a search for lower electronic states, 3 runs (64 to 74 atoms): 19 to 255 s each on 16 vCPUs (AMD EPYC).", "r²SCAN+rVV10 single point on a slab in our DFT code, with a search for lower electronic states, 2 runs (64 to 74 atoms): 123 to 152 s each on 16 vCPUs (AMD EPYC).", "optB88-vdW single point on a slab in our DFT code, with a search for lower electronic states, 2 runs (64 to 74 atoms): 37 to 75 s each on 16 vCPUs (AMD EPYC, Intel Xeon).", "RPBE single point on a slab in our DFT code, with a search for lower electronic states, 2 runs (64 to 74 atoms): 32 to 43 s each on 16 vCPUs (AMD EPYC).", "searches for saddles and their ends with a learned potential, and not DFT (74 atoms): 4 s on one shared H100.", "rev-vdW-DF2 force constants of an adsorbate by finite differences in our DFT code, 2 runs (74 atoms): 601 to 612 s each on 16 vCPUs (AMD EPYC, Intel Xeon)."]}